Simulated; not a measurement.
{"formula": "CsBe2Cl5", "space_group": "C2", "property": "refractive index and optical absorption", "method": {"name": "r²SCAN+rVV10 by independent particles, moved to HSE06's gap, without excitons, local fields, phonons or spin–orbit coupling", "program": "dft", "known_error": "In our tests on 54 crystals with direct gaps over 1.2 eV, it missed the refractive index measured below the gap by 3% on average, while Abbe numbers were about a quarter too high, and absorption near the edge was often only half the measured."}, "notes": ["The onsets rest on HSE06's gap, which is too narrow in such halides, and leave out excitons, which lower a real edge and so take back part of that error. In our tests on five, that gap lay from 1.5 eV under the measured edge of absorption to 0.3 above it.", "The remaining notes are on the crystal's structure and ground state.", "The gap of a halide in r²SCAN+rVV10 is typically 25 to 35% too narrow, by our tests."], "values": {"refractive_index_at_long_wavelengths": 1.68, "electronic_permittivity": 2.83, "refractive_index_at_589_nm": 1.7, "birefringence_at_long_wavelengths": 0.003, "birefringence_at_589_nm": 0.004, "abbe_number": 56, "onset_of_direct_absorption_at_1_per_μm_eV": 7.79, "onset_above_band_gap_eV": 0.41, "onset_of_direct_absorption_at_10_per_μm_eV": 8.15, "direct_absorption_at_589_nm_per_μm": 0, "efficiency_of_an_ideal_solar_cell_0.5_μm_thick_by_direct_absorption_percent": 0.0}, "structure": {"cell": {"a": 10.476, "b": 5.195, "c": 7.261, "beta": 100.38}, "sites": [["Cs", "2a", 0, 0, 0], ["Be", "4c", 0.1657, 0.6779, 0.5855], ["Cl", "2b", 0, 0.8965, 0.5], ["Cl", "4c", 0.165, 0.4981, 0.8208], ["Cl", "4c", 0.1839, 0.4433, 0.3655]], "relaxed_in": "r²SCAN+rVV10", "starting_structure": "a guess, made by putting other elements into another crystal's structure, and relaxing or resizing it with learned potentials"}, "ground_state": {"method": "r²SCAN+rVV10", "program": "dft", "energy_above_hull_meV_per_atom": 0, "magnetic_order": "none"}, "notes_on_the_results": {"notes": ["Every transition is moved up by 0.83 eV, which makes the least direct gap 7.38 eV, as in HSE06. That is also its band gap.", "The transition across r²SCAN+rVV10's least direct gap, at Γ, is weak: its Kane energy 2|p|²/m is 0.04 eV, as a mean over polarisations. The first transition at that point whose mean Kane energy is 1 eV or more lies 0.50 eV higher.", "Direct absorption that is under 1 per μm, but can still matter in a thick piece, begins at the least direct gap of 7.38 eV.", "Some polarisation reaches 1 per μm at 7.53 eV, and at 7.86 eV all of them do, a spread of 0.33 eV. The first polarisation lies at 28° from a and the last at 37° from a, 65° apart.", "Up to 14 eV, the mean ε₂, smoothed by 0.1 eV, has a peak of 5.3 at 10.7 eV."]}, "run_times": {"this_property": ["HSE06 single point with band energies (8 atoms, 30 k-points, bands at 5 k-points): 17 s on 16 vCPUs (Intel Xeon).", "r²SCAN+rVV10 single point with independent-particle optics (8 atoms, 100 k-points, 66 bands, k·p interpolation between the k-points): 47 s on 4 vCPUs (Intel Xeon).", "r²SCAN+rVV10 single point with independent-particle optics (8 atoms, 100 k-points, 1 k-point for the optics, 26 empty bands): 35 s on 4 vCPUs (Intel Xeon).", "Together these used 10 vCPU-minutes."]}}